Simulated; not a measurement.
{"formula": "C16H14CuIN2S3", "space_group": "P-1", "property": "point defect", "of": {"defect": "C vacancy", "site_is_one_of": [["C", "2i", 0.123, 0.138, 0.1658], ["C", "2i", 0.1928, 0.3227, 0.5972], ["C", "2i", 0.222, 0.1787, 0.5861], ["C", "2i", 0.2227, 0.1373, 0.4794], ["C", "2i", 0.23, 0.0203, 0.1815], ["C", "2i", 0.2522, 0.0676, 0.6889], ["C", "2i", 0.2575, 0.0816, 0.8172], ["C", "2i", 0.2772, 0.9466, 0.6545], ["C", "2i", 0.2736, 0.6304, 0.6397], ["C", "2i", 0.3424, 0.268, 0.1318], ["C", "2i", 0.348, 0.4727, 0.8084], ["C", "2i", 0.405, 0.0272, 0.1689], ["C", "2i", 0.4277, 0.4421, 0.3755], ["C", "2i", 0.4439, 0.6371, 0.5697], ["C", "2i", 0.46, 0.1555, 0.1432], ["C", "2i", 0.4799, 0.5285, 0.2539]]}, "method": {"name": "r²SCAN+rVV10 supercell at one k-point, searched from several starting structures in PBEsol, corrected for its size, and set against HSE06's band edges", "program": "VASP 6.6.1, with our DFT code for the band edges and the permittivity, and pydefect 0.10.1 for the correction"}, "notes": ["Only the nearest neighbours are listed, so longer bonds may be left out.", "The remaining notes are on the crystal's structure and ground state.", "r²SCAN binds monovalent Cu in halides too weakly against divalent Cu and the metal, by 0.3 to 0.5 eV for each Cu atom in our tests against measurement. So it makes the real CuCl, CuBr and CuI unstable, and halides with less Cu too stable.", "r²SCAN+rVV10 puts Cu's and Ag's filled d levels too high, so such a compound's gap is typically 0.6 to 1.1 eV too narrow, and can close."], "caution": "Some of these results are doubtful; see the notes after them.", "structure": {"cell": {"a": 8.14, "b": 10.329, "c": 11.171, "alpha": 74.34, "beta": 73.54, "gamma": 80.7}, "sites": [["N", "2i", 0.1749, 0.2622, 0.142], ["N", "2i", 0.2238, 0.5531, 0.7588], ["H", "2i", -0.0113, 0.1347, 0.1721], ["H", "2i", 0.0637, 0.3458, 0.6554], ["H", "2i", 0.1681, 0.1654, 0.8462], ["H", "2i", 0.1716, 0.6912, 0.5993], ["H", "2i", 0.178, 0.9241, 0.2019], ["H", "2i", 0.2038, 0.1995, 0.389], ["H", "2i", 0.2233, 0.9912, 0.8933], ["H", "2i", 0.2817, 0.344, 0.6453], ["H", "2i", 0.3033, 0.847, 0.7118], ["H", "2i", 0.3045, 0.4079, 0.9031], ["H", "2i", 0.3835, 0.3682, 0.1121], ["H", "2i", 0.3866, 0.5945, 0.2076], ["H", "2i", 0.4069, 0.8285, 0.8727], ["H", "2i", 0.4726, 0.7042, 0.4749], ["Cu", "2i", 0.005, 0.421, 0.1198], ["C", "2i", 0.123, 0.138, 0.1658], ["C", "2i", 0.1928, 0.3227, 0.5972], ["C", "2i", 0.222, 0.1787, 0.5861], ["C", "2i", 0.2227, 0.1373, 0.4794], ["C", "2i", 0.23, 0.0203, 0.1815], ["C", "2i", 0.2522, 0.0676, 0.6889], ["C", "2i", 0.2575, 0.0816, 0.8172], ["C", "2i", 0.2772, 0.9466, 0.6545], ["C", "2i", 0.2736, 0.6304, 0.6397], ["C", "2i", 0.3424, 0.268, 0.1318], ["C", "2i", 0.348, 0.4727, 0.8084], ["C", "2i", 0.405, 0.0272, 0.1689], ["C", "2i", 0.4277, 0.4421, 0.3755], ["C", "2i", 0.4439, 0.6371, 0.5697], ["C", "2i", 0.46, 0.1555, 0.1432], ["C", "2i", 0.4799, 0.5285, 0.2539], ["S", "2i", 0.2073, 0.4465, 0.4464], ["S", "2i", 0.2621, 0.9664, 0.5014], ["S", "2i", 0.4653, 0.1249, 0.8197], ["I", "2i", 0.1339, 0.6532, 0.0545]], "relaxed_in": "r²SCAN+rVV10", "starting_structure": "a measured one from the Crystallography Open Database"}, "values": {"stable_charges": null, "transition_levels": null, "formation_energy_with_fermi_level_at_valence_band_top_eV": null, "formation_energy_with_fermi_level_in_mid_gap_eV": null}, "ground_state": {"method": "r²SCAN+rVV10", "program": "our DFT code", "energy_above_hull_meV_per_atom": 220, "magnetic_order": "none"}, "notes_on_the_results": {"notes": ["Charges from +2 to −2 were calculated, in a supercell of 148 atoms whose images lie 11.8 Å apart. There, at one mean-value k-point, away from Γ, VASP relaxed eleven defect structures with PBEsol, and then, with r²SCAN+rVV10, the best at each charge that the defect held. A relaxation stops, often at its first step in the second functional, once it is predicted to gain under 4 meV more in the first or 8 meV in the second, and that gain is counted. One that runs out of steps may have up to 50 meV left. The size correction (after Kumagai and Oba) uses a static permittivity of 3.7 to 4.3 by axis. Of the 16 sites that C has, only three were calculated.", "The band edges are HSE06's, by our DFT code, 3.0 eV apart. Aligned by the mean electrostatic potential, HSE06's valence-band top lies 0.76 eV below r²SCAN+rVV10's, and its conduction-band bottom 0.33 eV above r²SCAN+rVV10's, whose gap is 1.89 eV with the supercell's settings. These values leave out spin–orbit coupling, which narrows the ground state's gap by 0.02 eV. Unless it is said below, a deep level stays put while those edges move, so its depth changes by that edge's shift.", "The defect's levels aren't settled, since at a charge of +2, +1 and −2 a run didn't finish or didn't settle.", "The study goes on without counting those runs of the defect, so none of the numbers below is settled. That leaves no calculated state at a charge of +2, +1 and −2, though one there may be stable. It may lie far lower, so any formation energy below may be far too high, and any charge beyond those that were calculated is a guess. The states that are counted give no level in the gap.", "At a charge of 0, one H atom nearby moves 1.8 Å towards the site, and then has 1 C at 1.10 Å, while one other H atom moves 1.5 Å, and 3 atoms have between them formed 1 C–H bond of 1.10 Å and 1 C–N bond of 1.47 Å.", "Formation energy, not settled: 0.36 eV with the Fermi level in mid-gap (0.36 eV at the valence-band top and 0.36 eV at the conduction-band bottom), with a chemical potential, counted from the element at 0 K, of 0.00 eV for C, in equilibrium with elemental C, solid CH₄ from the Materials Project and solid NH₄I from the Materials Project. By these energies the crystal can't form from H₂, I₂ and N₂ at 1000 K and 1 bar (−0.71 eV for H, −1.06 eV for I and −1.03 eV for N), so, of the growths that its competing phases allow, the one that needs the least of those gases is taken, whether or not it is the best. These energies put the crystal 220 meV per atom above its competing phases of other formulas, so it is taken as level with them, which narrows the chemical potentials' range or fixes them.", "At a charge of +2, +1 and −2 at least one starting structure didn't settle, or rearranged the whole cell, and is left out. It didn't settle on every site, so a lower one may have been missed.", "The remaining notes are on the crystal's structure and ground state.", "Its volume ends 6% smaller than in the measured structure from which it began. The calculation leaves out thermal and zero-point expansion."], "on_the_method": {"known_error": "This sort of defect wasn't checked systematically, but donors' levels deeper than 0.1 eV were 0.4 eV from measured ones on average, and anion vacancies' 0.6 eV; formation energies were 0.5 eV off for Schottky and Frenkel pairs, nearly all in halides, and a like calculation of neutral oxygen vacancies was 0.8 eV off."}}, "run_times": {"this_property": ["Our DFT code, r²SCAN single point, 2 runs (74 atoms): 11 s (12 k-points) and 27 s (60 k-points) on 16 vCPUs (AMD EPYC).", "Our DFT code, r²SCAN single point with band energies, 3 runs (74 atoms): from 22 s (24 k-points, bands at 4 k-points) to 52 s (12 k-points, bands at 69 k-points) on 16 vCPUs, summing to 1.7 min.", "Our DFT code, HSE06 single point with band energies (74 atoms, 8 k-points, bands at 2 k-points): 7.5 min on 32 vCPUs (Intel Xeon).", "Our DFT code, r²SCAN DFPT Γ-point phonons, permittivity and Born charges with their ground state (74 atoms, 18 k-points, further k-points of its own for the field's response): 10 min on 16 vCPUs (Intel Xeon).", "pydefect, finite-size charge corrections, 6 runs: 2 to 3 s each on 4 vCPUs, summing to 16 s.", "Its runs, timed or not, include those on the perfect crystal, and any on an element, but not those behind its hull of competing phases."]}}